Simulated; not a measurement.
{"formula": "CdAlSbTe", "space_group": "R3m", "property": "shifts of the vibrations at Γ with pressure", "method": {"name": "harmonic modes at Γ, from force constants by displacements in r²SCAN+rVV10, in cells with 2% less and more volume, with the shape and atoms relaxed", "program": "The DFT code, with our own scripts for the modes and their slopes", "known_error": "In our tests on 14 insulators without moments, half of 62 measured slopes, all under 10 cm⁻¹ per GPa, were met within 0.4, and nine in ten within 1.1."}, "notes": ["A Grüneisen parameter is −d ln ν/d ln V, and a slope is that times the frequency over the bulk modulus, both at zero pressure and 0 K.", "Under 50 cm⁻¹ neither a Grüneisen parameter nor a slope counts as a value, since a small error in the forces can change them much.", "In our tests, two codes' Grüneisen parameters differed by up to 0.15 for lines above 170 cm⁻¹, and mostly by up to 0.4 for those from 90 to 150, and none under 90 was compared. For a line near 90 cm⁻¹ that pressure softens fast, they were −5.9 and −4.4.", "Polar modes are taken at their transverse frequencies.", "The values leave out spin–orbit coupling.", "The remaining notes are on the crystal's structure and ground state.", "The gap in r²SCAN+rVV10 is typically 20 to 30% too narrow, by our tests.", "With spin–orbit coupling a gap in r²SCAN+rVV10 is usually too narrow, so it needn't be nearer the real one than the gap without."], "structure": {"cell": {"a": 4.44, "c": 22.177}, "sites": [["Cd", "3a", 0, 0, 0], ["Al", "3a", 0, 0, 0.4946], ["Sb", "3a", 0, 0, 0.1249], ["Te", "3a", 0, 0, 0.614]], "relaxed_in": "r²SCAN+rVV10", "starting_structure": "a calculated one from the Materials Project"}, "values": {"highest_mode_slope_cm-1_per_GPa": 8.5, "highest_mode_gruneisen_parameter": 1.38, "least_gruneisen_parameter_of_modes_from_50_cm-1": 1.06, "modes": [{"frequency_cm-1": 37, "symmetry": "E", "allowed_in": "Raman and infrared", "gruneisen_parameter": null, "slope_cm-1_per_GPa": null, "kinetic_energy_and_motion": "Sb 51%, Cd 23%, Te 16%"}, {"frequency_cm-1": 132, "symmetry": "A1", "allowed_in": "Raman and infrared", "gruneisen_parameter": 1.1, "slope_cm-1_per_GPa": 2.8, "kinetic_energy_and_motion": "Te 59%, Cd 27%"}, {"frequency_cm-1": 141, "symmetry": "E", "allowed_in": "Raman and infrared", "gruneisen_parameter": 1.6, "slope_cm-1_per_GPa": 4.7, "kinetic_energy_and_motion": "Te 51%, Cd 48%"}, {"frequency_cm-1": 166, "symmetry": "A1", "allowed_in": "Raman and infrared", "gruneisen_parameter": 1.5, "slope_cm-1_per_GPa": 5.2, "kinetic_energy_and_motion": "Sb 54%, Cd 44%"}, {"frequency_cm-1": 304, "symmetry": "A1", "allowed_in": "Raman and infrared", "gruneisen_parameter": 1.06, "slope_cm-1_per_GPa": 6.6, "kinetic_energy_and_motion": "Al 91%; stretches Al–Te"}, {"frequency_cm-1": 305, "symmetry": "E", "allowed_in": "Raman and infrared", "gruneisen_parameter": 1.38, "slope_cm-1_per_GPa": 8.5, "kinetic_energy_and_motion": "Al 82%, Sb 18%; stretches Al–Sb"}], "bulk_modulus_GPa": 49, "percent_change_of_axes_for_1_percent_of_volume": {"a": 0.35, "c": 0.29}}, "ground_state": {"method": "r²SCAN+rVV10", "program": "dft", "energy_above_hull_meV_per_atom": 15, "magnetic_order": "none"}, "notes_on_the_results": {"notes": ["A separate calculation of its harmonic spectrum, by frozen waves, found no imaginary mode at its own wavevectors."]}, "run_times": {"this_property": ["r²SCAN+rVV10 relaxation in a fixed cell, 5 runs (4 atoms, 338 k-points): from 8 s (1 step) to 20 s (4 steps) on 4 vCPUs (AMD EPYC), summing to 72 s.", "r²SCAN+rVV10 finite-difference Γ-point phonons with their ground state, 4 runs (4 atoms): from 21 s (196 k-points) to 49 s (864 k-points) on 16 vCPUs (AMD EPYC), summing to 2.7 min.", "Together these used 48 vCPU-minutes."]}}